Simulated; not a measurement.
{"formula": "La6Ge3N2", "space_group": "I4/mmm", "property": "plasma frequency and Fermi velocity", "method": {"name": "r²SCAN", "program": "The DFT code and BoltzTraP2 26.3.1", "known_error": "In our tests on 28 metals, its plasma frequencies missed the measured ones by 13% in the median and were mostly too high, most of all in the magnets Fe and FeSn, at 1.7 and 2.6 times the measured."}, "notes": ["BoltzTraP2 interpolated the bands from 10074 irreducible k-points. The sums over the Fermi surface are at 300 K, without spin–orbit coupling. The plasma frequency is Drude's, unscreened. All electrons are taken to have one mean free path λ, which isn't calculated. Correlations that make electrons heavier are left out."], "caution": "Some of these results are doubtful; see the notes after them.", "structure": {"cell": {"a": 4.899, "c": 25.032}, "sites": [["La", "4e", 0, 0, 0.3006], ["La", "8g", 0, 0.5, 0.0841], ["Ge", "2a", 0, 0, 0], ["Ge", "4e", 0, 0, 0.1729], ["N", "4e", 0, 0, 0.3936]], "relaxed_in": "r²SCAN", "starting_structure": "a calculated one from the Alexandria database"}, "values": {"plasma_frequency_eV": 1.05, "rms_fermi_velocity_1e5_m_per_s": 2.33, "resistivity_times_mean_free_path_1e-16_ohm_m2": 114, "lowest_plasma_frequency_eV": 0.52, "highest_plasma_frequency_eV": 1.23, "resistivity_times_mean_free_path_along_best_axis_1e-16_ohm_m2": 84.9, "resistivity_times_mean_free_path_along_worst_axis_1e-16_ohm_m2": 375}, "ground_state": {"method": "r²SCAN", "program": "dft", "energy_above_hull_meV_per_atom": 38, "magnetic_order": "none"}, "notes_on_the_results": {"notes": ["The plasma frequency is 1.23 eV in the ab plane and 0.52 along c, with a root mean square of 1.05. On their own k-mesh, these sums have 0.21 states per eV and atom at the Fermi level.", "The resistivity times λ is 84.9 × 10⁻¹⁶ Ω m² in the ab plane and 375 along c, with a harmonic mean of 114.", "In this method it has few carriers, whose number rests on a slight overlap of the bands, so these figures are only rough.", "The remaining notes are on the crystal's structure and ground state.", "The ground state's bands, in r²SCAN, touch or overlap only slightly, and that functional can close a real gap."]}, "run_times": {"this_property": ["r²SCAN single point with band energies (11 atoms, 144 k-points, bands at 35 k-points): 24 s on 4 vCPUs (AMD EPYC).", "r²SCAN single point with band energies, 18 runs (11 atoms, 144 k-points): from 15 s (bands at 72 k-points) to 99 s (bands at 1,679 k-points) on 16 vCPUs (AMD EPYC), summing to 17 min.", "BoltzTraP2, band interpolation and Boltzmann transport, 5 runs (11 atoms, 9 bands): from 2 s (72 irreducible k-points) to 10 s (1,223 irreducible k-points) on 4 vCPUs (AMD EPYC), summing to 22 s.", "BoltzTraP2, band interpolation and Boltzmann transport, 2 runs (11 atoms, 9 bands): 56 s (3,553 irreducible k-points) and 8.6 min (10,074 irreducible k-points) on 32 vCPUs (AMD EPYC).", "Together these used 9.7 vCPU-hours."]}}